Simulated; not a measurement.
{"formula": "AlAs", "space_group": "P6_3mc", "property": "point defect", "of": {"defect": "Ge on As's site"}, "method": {"name": "HSE06 supercell at one k-point, with the atoms held where r²SCAN left them after a search in PBEsol, and corrected for its size", "program": "VASP 6.6.1, with our DFT code for the band gap and the permittivities, and pydefect 0.10.1 for the correction"}, "notes": ["Charges from +3 to −1 were calculated, in a supercell of 48 atoms whose images lie 10.4 Å apart. There, at one mean-value k-point, away from Γ, VASP relaxed 16 defect structures with PBEsol, and then, with r²SCAN, the best at each charge that the defect held. A relaxation stops, often at its first step in the second functional, once it is predicted to gain under 4 meV more in the first or 8 meV in the second, and that gain is counted. One that runs out of steps may have up to 50 meV left. The size correction (after Kumagai and Oba) uses a static permittivity of 10.0 to 10.7 by axis.", "Only the nearest neighbours are listed, so longer bonds may be left out.", "The remaining notes are on the crystal's structure and ground state.", "The gap in r²SCAN is typically 20 to 30% too narrow, by our tests."], "caution": "Some of these results are doubtful; see the notes after them.", "values": {"host_band_gap_eV": 2.39, "stable_charges": [0, -1], "transition_levels": [{"charges": "0/-1", "above_valence_band_eV": null, "below_conduction_band_eV": null}]}, "structure": {"cell": {"a": 4.007, "c": 6.586}, "sites": [["Al", "2b", "1/3", "2/3", 0], ["As", "2b", "1/3", "2/3", 0.3744]], "relaxed_in": "r²SCAN", "starting_structure": "a calculated one from the Alexandria database"}, "ground_state": {"method": "r²SCAN", "program": "our DFT code", "energy_above_hull_meV_per_atom": 6, "magnetic_order": "none"}, "notes_on_the_results": {"notes": ["VASP then ran HSE06 on three of the defect's structures and on the perfect cell, with the atoms held. Those are the states that were stable in r²SCAN or might become so, and the hybrid hasn't tested any other charge. The valence-band top is the perfect cell's highest level, moved by r²SCAN's step from its k-point to the true top, and the gap of 2.4 eV is HSE06's by our DFT code.", "A carrier that is widely spread in r²SCAN isn't shown to be localised in the hybrid. In so small a cell its exchange with itself and the size correction then make its level too deep, so that isn't settled. In our tests such acceptors came out 0.15 to 0.35 eV deeper than measured.", "As the Fermi level rises through the gap, the defect's charge goes from 0 to −1. (0/−1) isn't settled, and came out 0.38 eV above the valence-band top and 2.01 eV below the conduction-band bottom. No positive state was found to be stable in the gap (though the crossing (+1/0) lies only 0.05 eV inside the valence band).", "Counting from the valence-band top, the study from r²SCAN's energies, in the same gap, has (0/−1) at 0.23 eV.", "At a charge of −1, it has 4 Al at 2.42 Å, where As had 4 Al at 2.46 Å. At a charge of 0, with one unpaired electron and 31% of the atoms' spin on one Ge, it has 4 Al at 2.43 to 2.51 Å, where As had 4 Al at 2.46 Å.", "The remaining notes are on the crystal's structure and ground state.", "The crystal lies 6 meV per atom above another structure of this formula, a measured one (COD 1540257) in space group F-43m."], "on_the_method": {"known_error": "Only two deep acceptors' levels were checked, which were 0.06 and 0.13 eV deeper than measured."}}, "run_times": {"this_property": ["Our DFT code, r²SCAN single point (4 atoms, 144 k-points): 5 s on 4 vCPUs (Intel Xeon).", "Our DFT code, HSE06 single point with band energies (4 atoms, 144 k-points, bands at 1 k-point): 11 s on 16 vCPUs (Intel Xeon).", "Our DFT code, r²SCAN single point with band energies (4 atoms, 245 k-points, bands at 4 k-points): 6 s on 4 vCPUs (Intel Xeon).", "Our DFT code, r²SCAN DFPT Γ-point phonons, permittivity and Born charges with their ground state (4 atoms, 196 k-points, 600-point k-mesh for the density and further k-points of its own for the field's response): 38 s on 4 vCPUs (AMD EPYC).", "pydefect, finite-size charge corrections, 23 runs: 2 to 6 s each on 4 vCPUs, summing to 75 s.", "Its runs, timed or not, include those on the perfect crystal, and the semilocal search for the defect's structures."]}}